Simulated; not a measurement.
{"formula": "KAu3SeS", "space_group": "P3m1", "property": "refractive index and optical absorption", "method": {"name": "r²SCAN+rVV10 by independent particles, moved to HSE06's gap, without excitons, local fields, phonons or spin–orbit coupling", "program": "dft", "known_error": "In our tests on 54 crystals with direct gaps over 1.2 eV, it missed the refractive index measured below the gap by 3% on average, while Abbe numbers were about a quarter too high, and absorption near the edge was often only half the measured."}, "notes": ["If p, d or f levels of Au form a band edge, spin–orbit coupling mixes them, which can shrink the spread between polarisations.", "The onsets share the error of HSE06's gap. In our tests on 150 semiconductors to which it gave 1 to 4 eV, HSE06 missed the measured gap by 0.3 eV on average, and was up to about 1 eV too narrow in ionic ones.", "Coordinates of k are in the reciprocal axes of the conventional cell.", "The remaining notes are on the crystal's structure and ground state.", "The gap in r²SCAN+rVV10 is typically 20 to 30% too narrow, by our tests.", "With spin–orbit coupling a gap in r²SCAN+rVV10 is usually too narrow, so it needn't be nearer the real one than the gap without."], "caution": "Some of these results are doubtful; see the notes after them.", "values": {"refractive_index_at_long_wavelengths": 2.67, "electronic_permittivity": 7.13, "refractive_index_at_589_nm": 3.07, "refractive_index_at_589_nm_by_polarisation": {"across c": 3.22, "along c": 2.73}, "birefringence_at_long_wavelengths": 0.227, "birefringence_at_589_nm": 0.491, "abbe_number": null, "onset_of_direct_absorption_at_1_per_μm_eV": 2.38, "onset_above_band_gap_eV": 0.61, "onset_of_direct_absorption_at_10_per_μm_eV": 2.68, "direct_absorption_at_589_nm_per_μm": 0, "efficiency_of_an_ideal_solar_cell_0.5_μm_thick_by_direct_absorption_percent": 10.2}, "structure": {"cell": {"a": 5.944, "c": 5.127}, "sites": [["K", "1a", 0, 0, 0], ["Au", "3d", 0.5003, 0.4997, 0.4863], ["Se", "1b", "1/3", "2/3", 0.8313], ["S", "1c", "2/3", "1/3", 0.1722]], "relaxed_in": "r²SCAN+rVV10", "starting_structure": "a calculated one from the Open Quantum Materials Database"}, "ground_state": {"method": "r²SCAN+rVV10", "program": "dft", "energy_above_hull_meV_per_atom": 42, "magnetic_order": "none"}, "notes_on_the_results": {"notes": ["Every transition is moved up by 0.50 eV, which makes the least direct gap 2.38 eV, as in HSE06. The band gap in HSE06 is 1.77 eV, and without phonons nothing is absorbed between the two.", "The transition across r²SCAN+rVV10's least direct gap, at a point near k = (0, 0, 0.12), is allowed: its Kane energy 2|p|²/m is 4.28 eV, as a mean over polarisations (6.4 across c and 0.00 along c). That is summed over the 2 transitions within about 0.03 eV of the lowest.", "Some polarisation reaches 1 per μm at 2.38 eV, and at 2.66 eV all of them do, a spread of 0.28 eV. By axis, it is first reached at 2.38 eV across c and 2.66 eV along c.", "Up to 9 eV, the mean ε₂, smoothed by 0.1 eV, has peaks of 11 at 3.2 eV, 9.1 at 5.7 eV and 4.1 at 8.7 eV.", "The mean index rises by 0.4976 from 656 to 486 nm, for an Abbe number of 4.2, which doesn't count, since the crystal absorbs at or near those wavelengths.", "Sunlight (AM1.5G) offers 20.6 mA/cm² above the band gap of 1.77 eV, of which a film 500 nm thick on a mirror, with no reflection at its front, absorbs 7.7 by direct transitions. With only the radiative loss of a perfect absorber with that gap, a film's efficiency would be 10.2%. With so indirect a gap a real film also absorbs with a phonon's help, as silicon does, and could be far more efficient.", "Spin–orbit coupling, which is left out, narrows the least direct gap by 0.25 eV, and may move the onsets by as much."]}, "run_times": {"this_property": ["HSE06 single point with band energies (6 atoms, 150 k-points, bands at 5 k-points): 61 s on 16 vCPUs (Intel Xeon).", "r²SCAN+rVV10 single point with independent-particle optics (6 atoms, 150 k-points, 73 bands, k·p interpolation between the k-points): 54 s on 4 vCPUs (Intel Xeon).", "r²SCAN+rVV10 single point with independent-particle optics (6 atoms, 150 k-points, 1 k-point for the optics, 12 empty bands): 15 s on 4 vCPUs (AMD EPYC).", "Together these used 21 vCPU-minutes."]}}